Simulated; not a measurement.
{"formula": "LaHgO2Br", "space_group": "P2_1/m", "property": "orbital make-up of the electronic states", "method": {"name": "r²SCAN, with Löwdin's projections of the states", "program": "our DFT code", "known_error": "In our tests on 61 crystals, our DFT code and VASP agreed within 0.05 eV on a centre and 1 point on a share nine times in ten, but another choice of orbitals often changes a share by 10 to 60% of itself, and typically moves a centre by 0.1 eV, or by 0.3 for an early metal's d and 0.7 for a metal's p."}, "notes": ["Our DFT code projects the states on free atoms' orbitals, made orthogonal by Löwdin's method, and our own script averages over energy, so counts and shares are approximate.", "A shell's centre is the mean energy of the middle 80% of its filled states, over all its element's atoms, and its marks are the means around their 10% and 90% points. Its count includes its share of the bonds, so a formally empty shell has one too.", "What a shell has below the lowest energy that is counted, as in the 2s bands of N, O and F, is left out, so its count can be short.", "Energies are from the valence-band top, and states are counted down to −12 eV, or −17 for Hg 5d. A shell may have gaps between its marks, so its centre is a mean and needn't be a level. Weight in a distant band can pull a mark far out, and the centre too.", "The shares of the highest filled and the lowest empty state are means over any states that are degenerate with them. Those within 0.3 eV can differ, since a flatter band nearby can outweigh that state.", "The d shell of La is wide enough to take in part of the neighbours' states, so its weight in the filled states can be too high.", "The f shell of La is empty in the free atom, so its count is mixed in from other states, and its weight in the filled states depends much on the projection.", "These states are calculated without spin–orbit coupling, which would split Br 4p and Hg 5d.", "The remaining notes are on the crystal's structure and ground state.", "The gap in r²SCAN is typically 20 to 30% too narrow, by our tests."], "caution": "Some of these results are doubtful; see the notes after them.", "structure": {"cell": {"a": 6.765, "b": 3.847, "c": 7.946, "beta": 98.17}, "sites": [["La", "2e", 0.1278, 0.25, 0.2071], ["Hg", "2e", 0.3766, 0.25, 0.8456], ["O", "2e", 0.0872, 0.25, 0.8875], ["O", "2e", 0.6718, 0.25, 0.8431], ["Br", "2e", 0.7641, 0.25, 0.455]], "relaxed_in": "r²SCAN", "starting_structure": "a calculated one from the Alexandria database"}, "values": {"filled_shells": {"La 5d": {"electrons_per_atom": 1.1, "centre_eV": -2.28, "lower_mark_eV": -4.8, "upper_mark_eV": -0.9}, "La 4f": {"electrons_per_atom": 0.2, "centre_eV": -1.35, "lower_mark_eV": -3.3, "upper_mark_eV": -0.4}, "Hg 5d": {"electrons_per_atom": 9.7, "centre_eV": -5.75, "lower_mark_eV": -6.3, "upper_mark_eV": -3.8}, "O 2p": {"electrons_per_atom": 4.9, "centre_eV": -1.79, "lower_mark_eV": -4.7, "upper_mark_eV": -0.4}, "Br 4p": {"electrons_per_atom": 5.5, "centre_eV": -1.29, "lower_mark_eV": -3.0, "upper_mark_eV": -0.3}}, "shares_within_0.3_eV_of_the_valence_band_top_percent": {"O 2p": 44, "Br 4p": 44, "Hg 5d": 5, "La 5d": 2, "La 4f": 1, "the rest": 3}, "shares_within_0.3_eV_of_the_conduction_band_bottom_percent": {"O 2p": 24, "Hg 5d": 11, "La 5d": 6, "La 4f": 2, "Br 4p": 1, "the rest": 55}, "shares_of_the_highest_filled_state_percent": {"O 2p": 58, "Br 4p": 28, "Hg 5d": 6, "La 5d": 2, "La 4f": 1, "the rest": 4}, "shares_of_the_lowest_empty_state_percent": {"O 2p": 23, "Hg 5d": 12, "La 5d": 7, "La 4f": 1, "the rest": 58}}, "ground_state": {"method": "r²SCAN", "program": "our DFT code", "energy_above_hull_meV_per_atom": 20, "magnetic_order": "none"}, "notes_on_the_results": {"notes": ["The rest of the states lies in shells that aren't named, such as most elements' outer s, or in no orbital, as between the atoms. At the conduction-band bottom it is so large that the named shells are a poor description. Most metals' empty p shells aren't projected on, so their neighbours' counts and shares take in part of that weight."]}, "run_times": {"this_property": ["Our DFT code, r²SCAN single point with density of states (10 atoms, 112 k-points, 945-point k-mesh for the density of states): 20 s on 16 vCPUs (Intel Xeon)."]}}